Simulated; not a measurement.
{"formula": "Sc3Zn8", "space_group": "Immm", "property": "optical response and colour of a metal", "method": {"name": "r²SCAN", "program": "dft", "known_error": "In our tests on 21 metals, its reflectance near 633 nm missed the measured one by 4 percentage points in the median, but by 19 to 28 in copper, TiN and AuAl₂, and in an earlier test by 38 in VN."}, "notes": ["The spectrum is that of independent particles, without local fields or spin–orbit coupling. The free electrons' damping isn't calculated, but taken as 0.1 eV. The transitions between bands are smeared by 0.1 eV, and their lifetimes, which would smooth peaks and dips, are left out.", "A reflectance is a flat surface's at normal incidence, and the colour is that of its mirror reflection in daylight. They and ε are means over polarisations. The film is free-standing and has that mean ε, and the sunlight is AM1.5G. The sphere is far smaller than the wavelength, and a value for a range is a mean over photon energy. The dip is the lowest clear local minimum from 390 to 750 nm, and its place is only rough.", "The lowest plasmon is taken as the first energy at which ε₁ rises through zero with an ε₂ under 2, or under 5 if that zero is sharp. The strongest peak of energy loss can lie far higher. Over 8 eV ε₁ often grazes zero, so the plasmon can be many eV wide, and another zero could have counted. Its energy hasn't been tested against measurement."], "structure": {"cell": {"a": 3.2, "b": 4.284, "c": 26.579}, "sites": [["Sc", "2a", 0, 0, 0], ["Sc", "4j", 0.5, 0, 0.3584], ["Zn", "4i", 0, 0, 0.2625], ["Zn", "4i", 0, 0, 0.453], ["Zn", "4j", 0.5, 0, 0.0929], ["Zn", "4j", 0.5, 0, 0.1852]], "relaxed_in": "r²SCAN", "starting_structure": "a calculated one from the Alexandria database"}, "values": {"unscreened_plasma_energy_of_free_electrons_eV": 4.9, "least_unscreened_plasma_energy_over_polarisations_eV": 3.42, "polarisation_of_plasmon_and_onset": "along a", "lowest_plasmon_eV": 13.52, "interband_onset_eV": null, "reflectance_percent": {"450 nm": 48, "550 nm": 45, "633 nm": 54, "650 nm": 56}, "permittivity_at_633_nm": {"ε1": -4.4, "ε2": 11}, "dip_in_reflectance": {"wavelength_nm": 500, "reflectance_percent": 44}, "interband_ε2": {"0.5 eV": 52, "0.75 eV": 47, "1 eV": 36, "1.25 eV": 26, "1.5 eV": 18, "2 eV": 11, "3 eV": 14, "5 eV": 8.8}, "plasmonic_quality_−ε1/ε2_at_633_nm": 0.4, "colour_CIELAB": {"L*": 74, "a*": 7, "b*": -1, "C*": 7}, "sunlight_absorbed_by_an_opaque_piece_percent": 38, "daylight_through_a_10_nm_film_percent": 37, "width_of_hyperbolic_range_eV": 0.0, "absorption_of_a_small_sphere_in_water_um2_per_um3": {"400 to 700 nm": 19, "700 to 1350 nm": 5.4}, "mean_interband_ε2_from_800_to_2500_nm": 35}, "ground_state": {"method": "r²SCAN", "program": "dft", "energy_above_hull_meV_per_atom": 20, "magnetic_order": "none"}, "notes_on_the_results": {"notes": ["The free electrons' plasma energy is 4.90 eV (6.4 along a, 4.4 along b and 3.4 along c). The plasmon is given for light polarised along a, where the crystal conducts best. With the transitions between bands, the lowest plasmon lies at 13.52 eV, where that polarisation's ε₁ rises through zero and ε₂, with the free electrons' part, is 0.52.", "Up to 8 eV, the mean ε₂ of the transitions between bands has a local peak of 15 at 2.8 eV. For light polarised along a, the ε₂ of the transitions between bands is already over 1 at 0.3 eV, the lowest energy that is looked at, so no onset is given. A clear window, in which it stays under 1 just above the plasmon, is looked for only where the plasmon lies under 5 eV.", "At 633 nm, by axis, ε is −7.9 + 11i along a, −3.3 + 11i along b and −1.9 + 10i along c. Depending on the polarisation, it reflects 62% along a, 51% along b and 47% along c, a contrast of 15 points.", "The absorption of a small sphere of it in water has no strong, clear peak between 0.5 and 5 eV, but rises to 60 μm² per μm³ by 5 eV. The sphere's plasmon needs ε₁ near −3.5 and a small ε₂.", "From 2.07 eV to 3.46 eV, ε₁ is negative for one polarisation and positive for another. But to count as hyperbolic it has to be larger in size than ε₂ in both, and no such range is 0.05 eV wide. Within that stretch it comes nearest at 2.32 eV, where ε is −3.7 + 12i along a, 1.2 + 10i along b and 3.4 + 11i along c."]}, "run_times": {"this_property": ["r²SCAN single point with independent-particle optics (11 atoms, 392 k-points, 139 bands, k·p interpolation between the k-points): 3.0 min on 4 vCPUs (AMD EPYC)."]}}